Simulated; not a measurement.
{"series": "β-Hydride elimination from X in Hf(MeCp)X3, in the gas", "what_changes": "the ligand X", "about": "These values are gathered from the members' own records, and the series may have further members that aren't given here. A pair of members is compared in the methods that have both. The methods disagree on it if two put it in opposite orders, each by more than any stated margin, and it's otherwise too close to tell if one is within that margin. Signs are counted likewise. A percentage is null where the mean size is within the margin. Agreement between methods doesn't show that they're right.", "quantities": [{"quantity": "the reaction's enthalpy at 298 K, in kJ/mol", "methods_and_checks": ["Single points, in Gaussian bases, on PBE0-D3(BJ) structures, with shared vibrational and spin–orbit terms. CCSD(T) is in a triple-zeta basis, with MP2's correction to quadruple zeta. A member may never have been made. The check that follows covers only the members that are marked as within it. On 16 measured enthalpies of reductive elimination (of H2, CH4, SiH4 or a halogen, mostly from groups 13 and 14), ωB97M-V is off by a mean of 11 kJ/mol (3.7%), and passes the marks that were set beforehand."], "members": [{"member": "Hf(MeCp)Et3 (X = Et)", "ωB97M-V": 116.8, "PBE0-D3(BJ)": 129.4, "r²SCAN-D4": 120.3, "ωB97M(2)": 116.8, "CCSD(T)": 113.4}, {"member": "Hf(MeCp)(NMe2)3 (X = NMe2, dimethylamido)", "ωB97M-V": 177.4, "PBE0-D3(BJ)": 188.2, "r²SCAN-D4": 183.8, "ωB97M(2)": 181.5, "CCSD(T)": 181.0}, {"member": "Hf(MeCp)(OiPr)3 (X = OiPr, isopropoxo)", "ωB97M-V": 199.6, "PBE0-D3(BJ)": 201.7, "r²SCAN-D4": 202.5, "ωB97M(2)": 202.8}], "agreement": {"margin": 4.0, "all methods": {"on_each_member's_sign": {"agree": 3, "disagree": 0}, "on_each_pair's_order": {"agree": 3, "disagree": 0}}, "PBE0-D3(BJ) against ωB97M-V": {"on_each_member's_sign": {"agree": 3, "disagree": 0}, "on_each_pair's_order": {"agree": 3, "disagree": 0}, "mean_difference": 8.5, "mean_absolute_difference_as_percent_of_the_mean_size": 5.2, "mean_absolute_difference_in_changes_between_members_as_percent_of_their_mean_size": 12.7}, "r²SCAN-D4 against ωB97M-V": {"on_each_member's_sign": {"agree": 3, "disagree": 0}, "on_each_pair's_order": {"agree": 3, "disagree": 0}, "mean_difference": 4.27, "mean_absolute_difference_as_percent_of_the_mean_size": 2.6, "mean_absolute_difference_in_changes_between_members_as_percent_of_their_mean_size": 4.2}, "ωB97M(2) against ωB97M-V": {"on_each_member's_sign": {"agree": 3, "disagree": 0}, "on_each_pair's_order": {"agree": 3, "disagree": 0}, "mean_difference": 2.43, "mean_absolute_difference_as_percent_of_the_mean_size": 1.5, "mean_absolute_difference_in_changes_between_members_as_percent_of_their_mean_size": 5.0}, "CCSD(T) against ωB97M-V": {"on_each_member's_sign": {"agree": 2, "disagree": 0}, "on_each_pair's_order": {"agree": 1, "disagree": 0}, "mean_difference": 0.1, "mean_absolute_difference_as_percent_of_the_mean_size": 2.4, "mean_absolute_difference_in_changes_between_members_as_percent_of_their_mean_size": 11.6}}}, {"quantity": "the saddle point's enthalpy over the separate reactants at 298 K, in kJ/mol", "methods_and_checks": ["Single points, in Gaussian bases, on PBE0-D3(BJ) structures, with shared vibrational and spin–orbit terms. CCSD(T) is in a triple-zeta basis, with MP2's correction to quadruple zeta. A member may never have been made. The check that follows covers only the members that are marked as within it. A check on 9 measured activation energies (of β-hydride elimination from alkyls of B, Al and Ga, and of the decay of SiH4, Si2H6 and GeH4) missed its marks, as only 5 gave a saddle in PBE0. With ωB97M-V added for such saddles, 9 of the same cases give one, and ωB97M-V is off by a mean of 10 kJ/mol (6.3%), and most on Si2H6, whose saddle lies under its products. Its changes between like molecules are 83% off, and too few are clear for a verdict."], "members": [{"member": "Hf(MeCp)Et3 (X = Et)", "note": "PBE0-D3(BJ) gave no saddle here that could be followed down to both sides, so for this barrier the structures and vibrations of the saddle and the reactants are ωB97M-V's. In enthalpy the saddle lies below the separate products, so parting those takes more than this barrier.", "ωB97M-V": 107.1, "PBE0-D3(BJ)": 113.5, "r²SCAN-D4": 103.6, "ωB97M(2)": 103.8, "CCSD(T)": 106.3}, {"member": "Hf(MeCp)(NMe2)3 (X = NMe2, dimethylamido)", "ωB97M-V": 187.4, "PBE0-D3(BJ)": 200.1, "r²SCAN-D4": 193.4, "ωB97M(2)": 189.2, "CCSD(T)": 190.4}, {"member": "Hf(MeCp)(OiPr)3 (X = OiPr, isopropoxo)", "note": "In enthalpy the saddle lies below the separate products, so parting those takes more than this barrier.", "ωB97M-V": 187.0, "PBE0-D3(BJ)": 195.6, "r²SCAN-D4": 189.3, "ωB97M(2)": 191.1}], "agreement": {"margin": 4.0, "all methods": {"on_each_member's_sign": {"agree": 3, "disagree": 0}, "on_each_pair's_order": {"agree": 2, "disagree": 0, "too_close_to_tell": 1}}, "PBE0-D3(BJ) against ωB97M-V": {"on_each_member's_sign": {"agree": 3, "disagree": 0}, "on_each_pair's_order": {"agree": 2, "disagree": 0, "too_close_to_tell": 1}, "mean_difference": 9.23, "mean_absolute_difference_as_percent_of_the_mean_size": 5.8, "mean_absolute_difference_in_changes_between_members_as_percent_of_their_mean_size": 7.8}, "r²SCAN-D4 against ωB97M-V": {"on_each_member's_sign": {"agree": 3, "disagree": 0}, "on_each_pair's_order": {"agree": 2, "disagree": 0, "too_close_to_tell": 1}, "mean_difference": 1.6, "mean_absolute_difference_as_percent_of_the_mean_size": 2.5, "mean_absolute_difference_in_changes_between_members_as_percent_of_their_mean_size": 11.8}, "ωB97M(2) against ωB97M-V": {"on_each_member's_sign": {"agree": 3, "disagree": 0}, "on_each_pair's_order": {"agree": 2, "disagree": 0, "too_close_to_tell": 1}, "mean_difference": 0.867, "mean_absolute_difference_as_percent_of_the_mean_size": 1.9, "mean_absolute_difference_in_changes_between_members_as_percent_of_their_mean_size": 9.2}, "CCSD(T) against ωB97M-V": {"on_each_member's_sign": {"agree": 2, "disagree": 0}, "on_each_pair's_order": {"agree": 1, "disagree": 0}, "mean_difference": 1.1, "mean_absolute_difference_as_percent_of_the_mean_size": 1.3, "mean_absolute_difference_in_changes_between_members_as_percent_of_their_mean_size": 4.7}}}]}